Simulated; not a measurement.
{"formula": "Bi2MnTiO6", "space_group": "Pm", "property": "altermagnetism and spin splitting", "method": {"name": "r²SCAN+U (U = 1.7 eV on Mn and 1.4 eV on Ti)", "program": "dft", "known_error": "Its classing of a given order agreed with a second analysis for all 137 antiferromagnets in our tests, so it is as sure as the calculated order and structure."}, "notes": ["The values leave out spin–orbit coupling.", "The remaining notes are on the crystal's structure and ground state.", "In our tests on oxides, the gap in r²SCAN with a U missed measured ones by 0.5 eV on average, and was about as often too wide as too narrow.", "With spin–orbit coupling a gap in r²SCAN+U is usually too narrow, so it needn't be nearer the real one than the gap without.", "r²SCAN+U can choose the wrong magnetic order, or give one to a crystal that really has none."], "values": {"is_altermagnet": false, "largest_spin_moment_within_a_sphere_μB": 4.0}, "structure": {"cell": {"a": 4.911, "b": 5.429, "c": 5.43, "beta": 92.76}, "sites": [["Bi", "1a", 0, 0, 0], ["Bi", "1b", 0.0248, 0.5, 0.5374], ["Mn", "1a", 0.4445, 0, 0.5689], ["Ti", "1b", 0.4206, 0.5, 0.0874], ["O", "1a", 0.8473, 0, 0.6255], ["O", "1b", 0.7814, 0.5, 0.1084], ["O", "2c", 0.2894, 0.2669, 0.3243], ["O", "2c", 0.2864, 0.2593, 0.8407]], "relaxed_in": "r²SCAN+U (U = 1.7 eV on Mn and 1.4 eV on Ti)", "starting_structure": "a calculated one from the Alexandria database"}, "ground_state": {"method": "r²SCAN+U", "program": "dft", "energy_above_hull_meV_per_atom": 37, "magnetic_order": "antiferromagnetic"}, "notes_on_the_results": {"notes": ["In the calculated order, spins are opposed in all of the Mn–Mn pairs at 4.91 Å and in all at 5.43 Å. The real crystal's pattern can be another.", "It isn't an altermagnet, since a translation takes one spin's atoms to the other's, which makes the two spins' bands the same at every k-point. None of the orders that were searched is one."]}}